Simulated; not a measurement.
{"formula": "Ti6GeBi2", "space_group": "P-62m", "property": "optical response and colour of a metal", "method": {"name": "r²SCAN", "program": "dft", "known_error": "In our tests on 21 metals, its reflectance near 633 nm missed the measured one by 4 percentage points in the median, but by 19 to 28 in copper, TiN and AuAl₂, and in an earlier test by 38 in VN."}, "notes": ["The spectrum is that of independent particles, without local fields or spin–orbit coupling. The free electrons' damping isn't calculated, but taken as 0.1 eV. The transitions between bands are smeared by 0.1 eV, and their lifetimes, which would smooth peaks and dips, are left out.", "A reflectance is a flat surface's at normal incidence, and the colour is that of its mirror reflection in daylight. They and ε are means over polarisations. The film is free-standing and has that mean ε, and the sunlight is AM1.5G. The sphere is far smaller than the wavelength, and a value for a range is a mean over photon energy. The dip is the lowest clear local minimum from 390 to 750 nm, and its place is only rough.", "The lowest plasmon is taken as the first energy at which ε₁ rises through zero with an ε₂ under 2, or under 5 if that zero is sharp. The strongest peak of energy loss can lie far higher. Over 8 eV ε₁ often grazes zero, so the plasmon can be many eV wide, and another zero could have counted. Its energy hasn't been tested against measurement."], "structure": {"cell": {"a": 7.191, "c": 3.779}, "sites": [["Ti", "3f", 0.3804, 0, 0], ["Ti", "3g", 0.7655, 0, 0.5], ["Ge", "1a", 0, 0, 0], ["Bi", "2d", "1/3", "2/3", 0.5]], "relaxed_in": "r²SCAN", "starting_structure": "a guess, made by putting other elements into another crystal's structure, and relaxing or resizing it with learned potentials"}, "values": {"unscreened_plasma_energy_of_free_electrons_eV": 1.49, "least_unscreened_plasma_energy_over_polarisations_eV": 1.43, "polarisation_of_plasmon_and_onset": "along c", "lowest_plasmon_eV": 17.44, "interband_onset_eV": null, "reflectance_percent": {"450 nm": 45, "550 nm": 44, "633 nm": 52, "650 nm": 54}, "permittivity_at_633_nm": {"ε1": -1.7, "ε2": 15}, "dip_in_reflectance": {"wavelength_nm": 500, "reflectance_percent": 42}, "interband_ε2": {"0.5 eV": 46, "0.75 eV": 46, "1 eV": 38, "1.25 eV": 38, "1.5 eV": 36, "2 eV": 14, "3 eV": 14, "5 eV": 10}, "plasmonic_quality_−ε1/ε2_at_633_nm": 0.11, "colour_CIELAB": {"L*": 73, "a*": 5, "b*": 1, "C*": 5}, "sunlight_absorbed_by_an_opaque_piece_percent": 45, "daylight_through_a_10_nm_film_percent": 32, "width_of_hyperbolic_range_eV": 0.0, "absorption_of_a_small_sphere_in_water_um2_per_um3": {"400 to 700 nm": 16, "700 to 1350 nm": 4.1}, "mean_interband_ε2_from_800_to_2500_nm": 41}, "ground_state": {"method": "r²SCAN", "program": "dft", "energy_above_hull_meV_per_atom": 12, "magnetic_order": "none"}, "notes_on_the_results": {"notes": ["The free electrons' plasma energy is 1.49 eV (1.4 across c and 1.6 along c). The plasmon is given for light polarised along c, where the crystal conducts best. That polarisation's ε₁ first rises through zero at 0.15 eV, but with an ε₂ of 90 that is too damped to count as a plasmon. The lowest zero that is sharp, or has little loss, is the plasmon at 17.44 eV.", "Up to 8 eV, the mean ε₂ of the transitions between bands has a local peak of 13 at 4.8 eV. For light polarised along c, the ε₂ of the transitions between bands is already over 1 at 0.3 eV, the lowest energy that is looked at, so no onset is given. A clear window, in which it stays under 1 just above the plasmon, is looked for only where the plasmon lies under 5 eV.", "At 633 nm, by axis, ε is −2.9 + 14i across c and 0.67 + 18i along c.", "Between 0.5 and 5 eV, a small sphere of it in water absorbs with its most prominent peak at 3.52 eV, where its cross-section for each volume is 34 μm² per μm³ and ε is −0.22 + 8.1i for the polarisation that absorbs most. By 5 eV that cross-section has risen further, to 42. The sphere's plasmon needs ε₁ near −3.5 and a small ε₂.", "From 2.95 eV to 3.30 eV, ε₁ is negative for one polarisation and positive for another, and that is the widest of several such stretches. But to count as hyperbolic it has to be larger in size than ε₂ in both, and no such range is 0.05 eV wide. Within that stretch it comes nearest at 3.18 eV, where ε is 2.6 + 14i across c and −2.3 + 13i along c."]}, "run_times": {"this_property": ["r²SCAN single point with independent-particle optics (9 atoms, 432 k-points, 80 empty bands, k·p interpolation between the k-points): 28 min on 4 vCPUs (AMD EPYC)."]}}